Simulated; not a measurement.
{"property": "capture of carriers at a defect's level", "host": "α-Al₂O₃", "formula": "Al2O3", "space_group": "R-3c", "defect": "Si on a site of Al next to Si on a site of Al", "symbol": "Si_Al–Si_Al", "level": "(+1/0)", "method": "Every value is calculated by DFT, and not measured, in our plane-wave PAW DFT code. Each is under its method's name: the screened hybrid HSE06; DD-r²SCAN, which is r²SCAN with a share of 1/ε∞ = 0.322 of unscreened exact exchange; the middle-range hybrid HISS; or plain r²SCAN, whose gap is too narrow. The cell has 190 sites, on r²SCAN's lattice, with one mean-value k-point and smooth cutoffs centred on 510 eV (HSE06 and HISS) and 540 eV (DD-r²SCAN and r²SCAN). Each charge's start came from a search of many sites, shapes and spins in r²SCAN and HSE06, on an earlier build. HSE06 relaxed those starts. To find two states that a downhill path joins, one charge's structure is then given the other charge and relaxed. Each method relaxed both states at those spins, and followed each along the line through the minima, with closed shells kept unpolarised. Lower electronic states were searched for at both minima's structures, and not at the other points. The points take a looser SCF tolerance than the default, which moved a test's energy by under 0.2 meV. Where the carrier leaves its orbital on the defect, the difference of the two curves is extended as a straight line. Levels have Kumagai and Oba's correction (Phys. Rev. B 89, 195205), and count from that method's own band edges. The ions beyond the cell are added, as a second vibration that a point charge displaces, to the relaxation energies, Huang–Rhys factors, light, barriers and cross-sections. Cross-sections follow Alkauskas, Yan and Van de Walle (Phys. Rev. B 90, 075202), on each method's anharmonic curves. All take HSE06's electron–phonon coupling with the bands within 26 meV of the edge, uncorrected for the cell's charge, and a point charge's Sommerfeld factor at HSE06's harmonic mean mass. That analysis is by our own code. There is no spin–orbit coupling, dispersion term, vibrational entropy or narrowing of the gap by vibrations.", "lab_check": {"result": "This kind missed most of the marks that were set before it was compared with measurements. Only its levels passed. The figures are HSE06's, mostly for Si, Ge and GaN, and no gate oxide or silicon nitride was checked.", "levels": "Passed in HSE06 and DD-r²SCAN, and missed in the other two. 55 of 57 were found, and missed by 0.13 eV on average (10% of the gap), and by up to 0.67. DD-r²SCAN's missed by 0.13, HISS's by 0.18 and r²SCAN's by 0.28. Differences within a host missed by 0.14 eV, which is 90% of their mean size, though those over 0.2 eV had the right sign in 93% of pairs. The only three in oxides (Ga₂O₃ and ZnO) were all about 0.4 eV too shallow (34 to 71% of their depth). HSE06's gaps of GaN and AlN are 8% too narrow, and the other hybrids' 5 to 16% too wide. Oxides' gaps may be further off.", "relaxation_energies": "Missed. 20 were too large by 0.17 eV on average (53% of the measured mean), as an offset and not a factor, and the other hybrids' were larger still. In GaN about 0.07 eV of that comes from how the measured ones are defined. Changes within a host were good to 28%, and those over 0.1 eV had the right sign in 96% of pairs. Ten phonon energies were 37% too low, largely as they leave out the ions beyond the cell.", "light": "Missed. All 16 energies were too low, by 0.45 eV on average (17%; DD-r²SCAN's missed by 12% and HISS's by 11%) and by up to 1.3 in ZnO, though changes over 0.2 eV within a host all had the right sign. Ten widths in GaN were within 11% on average, but their order was unreliable.", "cross_sections": "Missed badly. 30 of 44 got a value. The 16 that release under three times their relaxation energy were off by a median factor of 10, and by up to 10⁵. The other 14 were off by a median factor of about 6,000, and by up to 10¹⁰ or more, nearly all too low, as were all 7 at attractive centres.", "barriers": "Missed. The cross-sections' own had a value for only 11, which missed by 0.02 eV on average, or as much as their size. Of the 16 classical barriers on the curves, 8 were under 0.1 eV, and the rest were 0.12 to 2.3 eV. So a high barrier or a small cross-section here doesn't show that the real capture is slow."}, "known_error": "A random sample, of 69 levels of 25 defects, was repeated in HSE06 in a cell about twice as large, at one k-point. In gaps over 2 eV the levels moved by 0.3% of the gap on average, the relaxation energies by 1.5% of their mean and the barriers by 5% of theirs. In narrower gaps those were 1.3%, 7% and 27%, the last mostly in a few cases. Cross-sections typically moved under twofold, but at worst by over 10⁵ (in Ge). By the later, fuller set of those repeats, about one in nine distances between the minima, and one in seven Huang–Rhys factors, moved by 10% or more. Searching 26 crossings in all coordinates changed their barriers by about 20% of their mean, and lowered 5 by over 0.1 eV. In a small cell, VASP's HSE06 repeated 172 sums of the two relaxation energies to 0.3% of their mean in the wider gaps, and to 0.5% in the narrower. In one more it ended in another electronic state, and was 55% higher. A barrier that rests on an extended curve is rough. Searching 61 defects again, with three times the random moves, found a lower state at 7 of their 183 stable charges (4%).", "definitions": "Q is the mass-weighted distance along the straight line from the higher charge's minimum (x = 0) to the lower's (x = 1). A charge's relaxation energy is its energy at the other's structure above its own minimum. Its phonon energy is from the cell's curvature along Q about that minimum, and its Huang–Rhys factor counts the phonons in its relaxation. A barrier on the curves is the least classical energy at which the two states meet, with the carrier at its band's edge. Tunnelling or a crossing off the line can make a real activation energy far lower, and a repulsive centre's field adds to it. Marcus's is (released − λ)²/4λ, for the mean relaxation energy λ, where the two are within twofold. A capture is inverted if it releases more than the final charge's relaxation energy. Light's energies are vertical ones, between the level and that band's edge. They're given where they lie in the gap and both charges keep the carrier on the defect, and don't show that it glows. A width is at half height, for a Gaussian. It takes one vibration along the line for all those in the cell, and so is narrower than they would give wherever soft and stiff ones both take part. A cross-section is for direct capture by many phonons alone, into one final structure, and is the coefficient over √(3kT/m), with the density-of-states mass. It leaves out capture through excited or hydrogen-like states, other vibrations, Auger capture and light, so a real one can be far larger. The carrier is taken to be in its band, though many oxides trap holes by themselves. A host's atom between the sites, with an empty site beside it, has sometimes just swung aside by about 1 Å, with its bonds whole. A small v is a vacancy.", "notes_with_values_in_HSE06_unless_they_name_another_method": ["Some of these results are doubtful; see the notes after them."], "band_gap_eV": {"HSE06": 8.11, "DD-r²SCAN": 10.15, "HISS": 9.45, "r²SCAN": 7.15}, "level_above_valence_band_eV": {"HSE06": 6.32, "DD-r²SCAN": 7.57, "HISS": 7.09, "r²SCAN": 5.68}, "distance_between_the_minima_u½Å": {"HSE06": 3.14, "DD-r²SCAN": 3.41, "HISS": 3.47, "r²SCAN": 3.14}, "longest_move_of_an_atom_Å": {"HSE06": 0.38, "DD-r²SCAN": 0.41, "HISS": 0.42, "r²SCAN": 0.37}, "part_of_each_relaxation_energy_from_ions_beyond_the_cell_eV": 0.39, "states": [{"charge": 1, "net_spin_μB": 1, "structure_in_HSE06": "One Si lies on a 6-fold site of Al, with 6 O at 1.69 to 1.89 Å. One Si lies on a 6-fold site of Al, with 3 O at 1.70 to 1.73 Å. Those two atoms are 3.78 Å apart.", "relaxation_energy_eV": {"HSE06": 2.28, "DD-r²SCAN": 2.5, "HISS": 2.55, "r²SCAN": 2.26}, "phonon_energy_meV": {"HSE06": 42, "DD-r²SCAN": 42, "HISS": 42, "r²SCAN": 42}, "Huang_Rhys_factor": {"HSE06": 48.0, "DD-r²SCAN": 54.0, "HISS": 55.0, "r²SCAN": 48.0}}, {"charge": 0, "net_spin_μB": 0, "structure_in_HSE06": "One Si lies on a 6-fold site of Al, with 6 O at 1.62 to 1.96 Å. One Si lies 0.39 Å from a 6-fold site of Al, with 3 O at 1.70 to 1.81 Å. Those two atoms are 3.86 Å apart.", "relaxation_energy_eV": {"HSE06": 1.72, "DD-r²SCAN": 1.98, "HISS": 2.03, "r²SCAN": 1.6}, "phonon_energy_meV": {"HSE06": 42, "DD-r²SCAN": 43, "HISS": 43, "r²SCAN": 42}, "Huang_Rhys_factor": {"HSE06": 35.0, "DD-r²SCAN": 41.0, "HISS": 42.0, "r²SCAN": 32.0}}], "electron_capture": {"reaction": "Si_Al–Si_Al(+1) + e⁻ → Si_Al–Si_Al(0)", "centre": "attractive", "energy_released_eV": {"HSE06": 1.79, "DD-r²SCAN": 2.58, "HISS": 2.36, "r²SCAN": 1.47}, "barrier_rests_on_an_extended_curve_in": "HSE06", "barrier_on_the_curves_eV": {"HSE06": 0.0, "HISS": 0.03, "r²SCAN": 0.01}, "Marcus's_barrier_eV": {"HSE06": 0.01, "DD-r²SCAN": 0.01, "HISS": 0.0, "r²SCAN": 0.03}, "emitted_light_eV": {"HSE06": 0.08, "DD-r²SCAN": 0.6, "HISS": 0.32}, "absorbed_light_that_frees_the_carrier_eV": {"HSE06": 4.07, "DD-r²SCAN": 5.08, "HISS": 4.91, "r²SCAN": 3.73}, "doubts_on_the_cross_section": "A value over 1.1e-13 cm² passes what s-wave scattering allows at 300 K, so it only shows that the capture is very fast.", "direct_multiphonon_cross_section_at_300_K_cm²": {"HSE06": 2.3e-12, "DD-r²SCAN": 3.4e-13, "HISS": 1.5e-12, "r²SCAN": 2.3e-12}, "its_range_among_the_hybrids_in_decades": 0.8, "in_HSE06": {"coupling_eV_per_u½Å": 0.14, "coupling_taken_at": "Si_Al–Si_Al(0)", "Sommerfeld_factor_at_300_K": 10.0, "coefficient_at_300_K_cm³_per_s": 4.3e-05, "cross_section_cm²": {"150 K": 4.8e-12, "450 K": 1.4e-12}, "its_activation_energy_near_300_K_eV": -0.03}}, "hole_capture": {"reaction": "Si_Al–Si_Al(0) + h⁺ → Si_Al–Si_Al(+1)", "centre": "neutral", "energy_released_eV": {"HSE06": 6.32, "DD-r²SCAN": 7.57, "HISS": 7.09, "r²SCAN": 5.68}, "barrier_on_the_curves_eV": {"HSE06": "over 2.5", "DD-r²SCAN": "over 2.5", "HISS": "over 2.5"}, "Marcus's_barrier_eV": {"HSE06": 2.34, "DD-r²SCAN": "over 2.5", "HISS": "over 2.5", "r²SCAN": 1.82}, "emitted_light_eV": {"HSE06": 4.04, "DD-r²SCAN": 5.07, "HISS": 4.54, "r²SCAN": 3.42}, "its_width_at_0_K_eV": {"HSE06": 0.79, "DD-r²SCAN": 0.81, "HISS": 0.81, "r²SCAN": 0.79}, "absorbed_light_that_frees_the_carrier_eV": {"HSE06": 8.04, "DD-r²SCAN": 9.55, "HISS": 9.12}, "direct_multiphonon_cross_section_at_300_K_cm²": {"HSE06": "under 1e-24", "DD-r²SCAN": "under 1e-24", "HISS": "under 1e-24", "r²SCAN": "under 1e-24"}, "in_HSE06": {"coupling_eV_per_u½Å": 0.016, "coupling_taken_at": "Si_Al–Si_Al(+1)", "Sommerfeld_factor_at_300_K": 1.0}}, "agreement_between_methods": {"the_level_lies": {"in the gap's upper half": "HSE06, DD-r²SCAN, HISS and r²SCAN"}, "the_lower_barrier_on_the_curves_is": {"the electron's": "HSE06, DD-r²SCAN, HISS and r²SCAN"}, "the_electron's_capture_is": {"inverted": "HSE06, DD-r²SCAN and HISS", "not inverted": "r²SCAN"}, "the_hole's_capture_is": {"inverted": "HSE06, DD-r²SCAN, HISS and r²SCAN"}, "range_of_λ_among_the_hybrids_as_percent_of_its_mean": 14}, "atoms_in_HSE06": {"orbital_that_takes_the_carrier": "By Löwdin's projections at x = 0.5 and one k-point, which can make like atoms differ, it has 50% on Si2 (mostly s), 8% on O3 (mostly p), 7% on O10 (mostly p) and 7% on O1 (mostly p), and 2% on the half of the atoms that is furthest from the defect.", "bonds_and_near_distances_that_change_most_Å_from_+1_to_0": ["Al1–O3 2.098 → 2.410", "Al1–O12 1.999 → 2.237", "Al3–O3 1.982 → 1.835", "Al2–O3 1.886 → 1.760", "O2–Si2 1.698 → 1.785", "O4–Si2 1.725 → 1.810"], "columns": "atom | place at x = 0, in Å from the defect's middle | move to x = 1, in Å | moments at x = 0 and 1, in μB | Bader charges likewise", "nearest_atoms": ["Si1 | -0.01 -1.39 -1.27 | 0.06 -0.07 -0.08 | 0.01 0.00 | 3.31 3.31", "Si2 | 0.01 1.39 1.27 | -0.21 -0.07 0.04 | 0.44 0.00 | 2.50 1.80", "O1 | -0.78 -0.09 -0.53 | 0.01 -0.10 -0.25 | 0.08 0.00 | -1.69 -1.72", "O2 | 0.72 2.81 1.88 | -0.06 -0.03 -0.03 | 0.04 0.00 | -1.73 -1.72", "O3 | -1.60 1.29 1.91 | -0.02 0.11 0.36 | 0.07 0.00 | -1.73 -1.74", "O4 | 0.89 0.05 1.90 | 0.03 -0.01 0.03 | 0.06 0.00 | -1.73 -1.74", "O5 | -0.85 -2.69 -0.41 | 0.02 -0.02 -0.04 | 0.00 0.00 | -1.71 -1.71", "O6 | 1.54 -1.45 -0.38 | 0.02 -0.02 -0.02 | 0.00 0.00 | -1.71 -1.71", "O7 | 0.71 -2.61 -2.46 | 0.03 -0.04 -0.03 | 0.00 0.00 | -1.71 -1.72", "O8 | 0.71 -0.17 -2.48 | 0.04 -0.04 -0.08 | 0.00 0.00 | -1.71 -1.71", "O9 | -1.42 -1.42 -2.53 | 0.00 -0.08 -0.12 | 0.01 0.00 | -1.71 -1.71", "O10 | -0.75 2.74 -0.43 | 0.02 0.08 -0.10 | 0.09 0.00 | -1.69 -1.70", "O11 | 1.55 1.36 -0.43 | -0.02 -0.01 -0.02 | 0.08 0.00 | -1.68 -1.70", "Al1 | -2.35 -0.03 0.46 | 0.20 0.04 -0.09 | 0.01 0.00 | 2.59 2.54", "Al2 | -2.40 2.80 2.71 | -0.04 0.07 0.08 | 0.01 0.00 | 2.59 2.59", "Al3 | -2.39 0.00 3.18 | -0.03 0.05 0.04 | 0.01 0.00 | 2.59 2.59", "O12 | -3.80 0.01 1.83 | 0.00 0.01 0.05 | 0.00 0.00 | -1.72 -1.72"]}, "curves_in_HSE06": {"columns": "x | Q in u½Å | the cell's energy in eV above its own minimum, of Si_Al–Si_Al(+1) | of Si_Al–Si_Al(0). Brackets mark a point that the curve leaves out, as one charge's electrons are changing their state there or before it, and a dash one that wasn't obtained.", "points": ["-1.02 | -3.20 | 2.615 | (4.534)", "-0.76 | -2.40 | 1.415 | (3.357)", "-0.52 | -1.62 | 0.617 | (2.507)", "-0.27 | -0.84 | 0.158 | (1.870)", "0.00 | 0.00 | 0.000 | 1.322", "0.25 | 0.79 | 0.126 | 0.858", "0.50 | 1.57 | 0.484 | 0.436", "0.75 | 2.36 | 1.066 | 0.122", "1.00 | 3.14 | 1.884 | 0.000", "1.28 | 4.01 | 3.082 | 0.174", "1.50 | 4.73 | 4.325 | 0.617", "1.75 | 5.49 | 5.876 | 1.411", "2.00 | 6.28 | 7.704 | 2.606"]}, "host_crystal": {"primitive_cell_Å": ["-4.7596 0.0000 0.0000", "2.3798 -4.1219 0.0000", "-2.3798 1.3740 4.3321"], "supercell_matrix": [[-2, -3, -1], [0, 2, -1], [3, 0, -1]], "nearest_image_Å": 12.7, "means_over_directions_in_r²SCAN": {"optical_permittivity": 3.1, "static_permittivity": 10.1, "mean_longitudinal_optical_phonon_meV": 108}, "masses_of_one_band_and_valley_in_HSE06": {"electron": {"density_of_states": 0.38, "harmonic_mean": 0.38}, "hole": {"density_of_states": 2.1, "harmonic_mean": 0.9}}}, "notes_on_the_results": {"notes_with_values_in_HSE06_unless_they_name_another_method": ["Si_Al–Si_Al(+1) is never the lowest charge (a negative U), by at least 0.45 eV: +2 and -2 are equal at 6.41 eV from the valence band's edge.", "This Si_Al–Si_Al(0) lies 0.34 eV above the lowest that was found at that charge, and so is metastable. The level between the two charges' lowest states is at 5.98 eV from the valence band's edge.", "Si_Al–Si_Al(0) is never the lowest charge (a negative U), by at least 0.02 eV: +2 and -2 are equal at 6.41 eV from the valence band's edge."]}, "run_times": ["HSE06 relaxation and search for lower electronic states in our DFT code, 4 runs (190 atoms): 18 to 27 s each on one H100.", "HSE06 in our DFT code: both charges' relaxations, the points of both curves, and the searches for lower electronic states (190 atoms): 145 s on one H100.", "HSE06 relaxation of the perfect supercell, and band edges in the primitive cell, in our DFT code (190 atoms): 22 s on one H200.", "HSE06 electron–phonon couplings with the band edges in our DFT code (190 atoms): 109 s on one H100.", "DD-r²SCAN in our DFT code: both charges' relaxations, the points of both curves, and the searches for lower electronic states (190 atoms): 244 s on one H100.", "DD-r²SCAN relaxation of the perfect supercell, and band edges in the primitive cell, in our DFT code (190 atoms): 14 s on one H200.", "HISS in our DFT code: both charges' relaxations, the points of both curves, and the searches for lower electronic states (190 atoms): 225 s on one H100.", "HISS relaxation of the perfect supercell, and band edges in the primitive cell, in our DFT code (190 atoms): 28 s on one H200.", "r²SCAN in our DFT code: both charges' relaxations, the points of both curves, and the searches for lower electronic states (190 atoms): 639 s on 32 vCPUs (Intel Xeon 6975P-C).", "r²SCAN relaxation of the perfect supercell, and band edges in the primitive cell, in our DFT code (190 atoms): 12 s on 32 vCPUs (AMD EPYC)."]}